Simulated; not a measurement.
{"formula": "Y3Ag4Zn2", "space_group": "C2/m", "property": "orbital make-up of the electronic states", "method": {"name": "r²SCAN, with Löwdin's projections of the states", "program": "our DFT code", "known_error": "In our tests on 61 crystals, our DFT code and VASP agreed within 0.05 eV on a centre and 1 point on a share nine times in ten, but another choice of orbitals often changes a share by 10 to 60% of itself, and typically moves a centre by 0.1 eV, or by 0.3 for an early metal's d and 0.7 for a metal's p."}, "notes": ["Our DFT code projects the states on free atoms' orbitals, made orthogonal by Löwdin's method, and our own script averages over energy, so counts and shares are approximate.", "A shell's centre is the mean energy of the middle 80% of its filled states, over all its element's atoms, and its marks are the means around their 10% and 90% points. Its count includes its share of the bonds, so a formally empty shell has one too.", "In our tests against measurement (in arXiv:1505.05245 and arXiv:2007.11150), r²SCAN put the d states of Zn and Cd 1.6 to 3.2 eV too high.", "Energies are from the Fermi level, and states are counted down to −12 eV, or −17 for Y 4d and Zn 3d. A shell may have gaps between its marks, so its centre is a mean and needn't be a level. Weight in a distant band can pull a mark far out, and the centre too.", "Densities of states are of both spins, and are converged to about 5%, except beside narrow peaks and in dips. Those at the Fermi level are averaged over about 0.1 eV, so beside a steep edge they take in its tail.", "The d shell of Y is wide enough to take in part of the neighbours' states, so its weight in the filled states and at the Fermi level can be too high."], "caution": "Some of these results are doubtful; see the notes after them.", "values": {"filled_shells": {"Y 4d": {"electrons_per_atom": 2.3, "centre_eV": -2.0, "lower_mark_eV": -5.6, "upper_mark_eV": -0.2}, "Ag 4d": {"electrons_per_atom": 9.8, "centre_eV": -5.19, "lower_mark_eV": -6.0, "upper_mark_eV": -4.4}, "Zn 3d": {"electrons_per_atom": 10.0, "centre_eV": -7.34, "lower_mark_eV": -7.4, "upper_mark_eV": -6.9}}, "states_at_the_fermi_level_per_eV_per_atom": 0.64, "mean_states_per_eV_per_atom_in_ranges_from_the_fermi_level": {"−1.5 to 0 eV": 0.48, "−0.3 to 0 eV": 0.65, "0 to 0.3 eV": 0.62, "0 to 1.5 eV": 0.66}, "shares_at_the_fermi_level_percent": {"Y 4d": 57, "Ag 4d": 3, "the rest": 40}, "states_at_the_fermi_level_per_eV_per_atom_of_its_element": {"Y 4d": 1.11, "Ag 4d": 0.041, "Zn 3d": 0.006}}, "structure": {"cell": {"a": 10.479, "b": 4.634, "c": 8.726, "beta": 115.66}, "sites": [["Y", "2a", 0, 0, 0], ["Y", "4i", 0.3439, 0, 0.3229], ["Ag", "4i", 0.0737, 0, 0.3984], ["Ag", "4i", 0.2784, 0, 0.9342], ["Zn", "4i", 0.3673, 0, 0.6974]], "relaxed_in": "r²SCAN", "starting_structure": "a calculated one from the Alexandria database"}, "ground_state": {"method": "r²SCAN", "program": "our DFT code", "energy_above_hull_meV_per_atom": 44, "magnetic_order": "none"}, "notes_on_the_results": {"notes": ["Within 1.5 eV of the Fermi level the density of states, per eV and atom and averaged over about 0.1 eV, is highest (0.87) at +0.90 eV. It stays above half of that from −0.78 to +1.38 eV. Within 1.5 eV of the Fermi level it is lowest (0.30) at −1.05 eV.", "The rest of the states lies in shells that aren't named, such as most elements' outer s, or in no orbital, as between the atoms. At the Fermi level it is so large that the named shells are a poor description. Most metals' empty p shells aren't projected on, so their neighbours' counts and shares take in part of that weight."]}, "run_times": {"this_property": ["Our DFT code, r²SCAN single point with density of states (9 atoms, 9×9×9 k-mesh, 16×16×16 k-mesh for the density of states): 2.2 min on 16 vCPUs (Intel Xeon)."]}}